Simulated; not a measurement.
{"formula": "K3LaNp2Te6", "space_group": "C2/m", "property": "a calculation that gave no result", "of": {"calculation": "a calculation of field gradients", "settings": {"element": "La", "spin_orbit": false}}, "method": {"name": "a calculation of field gradients, for the crystal as relaxed in r²SCAN+rVV10", "program": "dft"}, "notes": ["The remaining notes are on the crystal's structure and ground state.", "A partly filled 5f shell has several states in r²SCAN, and a calculation can end in one that is up to 0.1 eV per atom above the lowest, with another gap and another ranking of the magnetic orders.", "The ground state's moments on neptunium are the spins alone, without the orbital moments that spin–orbit coupling brings. The real moments on neptunium, and their order, may be quite different, or they may vanish.", "Spin–orbit coupling, which is left out, splits the 5f bands of neptunium, and may change the band gap markedly.", "With moments on an open 5f shell, the gap in r²SCAN+rVV10 was typically one to two thirds of HSE06's in our tests, both without spin–orbit coupling, which may narrow them.", "r²SCAN+rVV10 can choose the wrong magnetic order, or give one to a crystal that really has none."], "caution": "The crystal's structure or ground state is in some doubt; see the notes after the results.", "structure": {"cell": {"a": 7.992, "b": 13.872, "c": 8.517, "beta": 108.36}, "sites": [["K", "2a", 0, 0, 0], ["K", "4g", 0, 0.3349, 0], ["La", "2d", 0, 0.5, 0.5], ["Np", "4h", 0, 0.1669, 0.5], ["Te", "4i", 0.2336, 0, 0.7176], ["Te", "8j", 0.242, 0.3311, 0.7183]], "relaxed_in": "r²SCAN+rVV10", "starting_structure": "a calculated one from the Alexandria database"}, "ground_state": {"method": "r²SCAN+rVV10", "program": "dft", "energy_above_hull_meV_per_atom": 0, "magnetic_order": "ferromagnetic", "kind_of_order_is_decided_in_this_method": false}, "notes_on_the_results": {"notes": ["The electrons settled in another state when they were calculated again.", "The remaining notes are on the crystal's structure and ground state.", "The magnetic order is undecided, since the states that were compared may fill their orbitals differently.", "The gap depends on the magnetic order: on the k-points of the final runs in r²SCAN+rVV10, an order with opposed spins at +2.6 meV per Np has a gap about 0.3 eV wider than the given order's."]}, "run_times": {"this_calculation": ["r²SCAN+rVV10 single point with electric field gradients, 2 runs (12 atoms, 128 k-points, spin-polarised): 2.0 to 2.1 min each on 16 vCPUs (Intel Xeon)."]}}